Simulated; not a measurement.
{"material": "amorphous Al₂Hf₂O₇ on monolayer MoTe₂", "family": "amorphous insulators on monolayer channels", "design": {"channel": "MoTe2", "host": "Al", "guest": "Hf", "share": 0.5, "nitrogen": 0}, "what": "one cell of amorphous Al₂Hf₂O₇", "formula": "Al20Hf20O70", "method": "Quenched from the melt with the learned potential PET-MAD, which also gave the vibrations, and relaxed with its cell in r²SCAN (our DFT code). The gap with vibrations is from one snapshot, so its difference from the gap at rest is noisy. A gap is at Γ. It passes over one filled level for every 20 anions, and up to as many empty ones that are spread over fewer than ten atoms. The optical permittivity is from r²SCAN in VASP.", "check_against_measurements": {"summary": "This method failed its check, against 20 barriers for holes by photoemission on MoS₂ and WS₂ of one or more layers. A change of insulator was 1.31 eV off (root mean square), where 0.5 was allowed and predicting no change gives 1.28. The values were 1.0 eV off, and the worst, one each of TiO₂ and ZnO, 2.5 eV. Three changes of channel on silica were 0.95 eV off, against 0.57. Six conduction edges by internal photoemission were from 0.4 eV too low to 1.4 eV too high. These figures are from before hydrogen was tethered to the anions in the melt. The channel's gap, which the barrier for electrons subtracts, is unchecked, as are the density, the permittivity and the bonds.", "properties": {}}, "caveats": ["By our own rule, a cell is partly crystallised if its cations' strongest Bragg peak is over half a perfect crystal's. Glassy ones have 0.15 to 0.4 of it, and some lie between.", "The hybrid's gaps of these glasses can miss those of real films by about 2 eV either way. Silica's is 9.9 eV against a measured 8.9 (Afanas'ev and Stesmans, 2000)."], "quench_ps": 13.8, "partly_crystallised": false, "density_g_cm3": 6.565, "optical_permittivity_zz": 3.478, "gap_ev": {"r2scan": 4.592, "hse06": 5.704, "dielectric_dependent_pbe0": 6.827, "dielectric_dependent_pbe0_with_vibrations": 6.602}, "cations": {"Al": {"anions_around": 4.9, "median_bond_angstrom": 1.833}, "Hf": {"anions_around": 6.4, "median_bond_angstrom": 2.109}}, "largest_force_left_ev_angstrom": 0.024, "structure_from_learned_potential": {"lattice_angstrom": [[11.041, 0.0, 0.0], [0.0, 11.041, 0.0], [0.0, 0.0, 11.041]], "sites_fractional": [["O", 0.2379, 0.8819, 0.723], ["Hf", 0.2799, 0.9246, 0.1065], ["O", 0.1365, 0.5898, 0.8914], ["O", 0.4862, 0.7944, 0.6649], ["O", 0.4114, 0.504, 0.4204], ["Hf", 0.0182, 0.2135, 0.6881], ["Hf", 0.538, 0.6345, 0.7341], ["Hf", 0.6999, 0.3283, 0.6494], ["Hf", 0.4416, 0.1491, 0.5379], ["O", 0.9648, 0.5021, 0.1998], ["Al", 0.0065, 0.9128, 0.4505], ["O", 0.571, 0.4643, 0.6746], ["O", 0.5481, 0.6755, 0.3447], ["O", 0.6994, 0.888, 0.5392], ["O", 0.6854, 0.7415, 0.8015], ["O", 0.3615, 0.5537, 0.6327], ["Al", 0.3922, 0.2608, 0.2716], ["O", 0.8635, 0.6223, 0.9374], ["O", 0.5038, 0.3688, 0.2504], ["O", 0.3902, 0.8007, 0.0142], ["Al", 0.5401, 0.5177, 0.3008], ["Al", 0.0993, 0.8129, 0.6494], ["Al", 0.4836, 0.9998, 0.2881], ["O", 0.3625, 0.6822, 0.8259], ["O", 0.1376, 0.8328, 0.0437], ["O", 0.1856, 0.1714, 0.7666], ["O", 0.274, 0.0621, 0.5322], ["Al", 0.862, 0.3696, 0.1798], ["O", 0.6904, 0.7786, 0.0464], ["O", 0.7797, 0.4047, 0.0428], ["Hf", 0.7985, 0.767, 0.6534], ["Al", 0.7704, 0.5544, 0.4522], ["O", 0.8971, 0.6258, 0.6965], ["O", 0.9434, 0.1393, 0.8571], ["O", 0.7153, 0.1642, 0.4303], ["Hf", 0.7091, 0.5656, 0.9985], ["O", 0.2949, 0.443, 0.8323], ["Al", 0.5567, 0.1008, 0.8137], ["O", 0.8428, 0.2023, 0.6399], ["O", 0.1417, 0.3117, 0.2722], ["Al", 0.2983, 0.9196, 0.4494], ["O", 0.5445, 0.5828, 0.9161], ["O", 0.7321, 0.2617, 0.2225], ["O", 0.4727, 0.0109, 0.1277], ["Hf", 0.3842, 0.8773, 0.829], ["Al", 0.1772, 0.2857, 0.432], ["Al", 0.0371, 0.4356, 0.3329], ["Al", 0.4149, 0.1246, 0.038], ["O", 0.3547, 0.7646, 0.4608], ["O", 0.8101, 0.9448, 0.7398], ["O", 0.95, 0.2467, 0.1072], ["Hf", 0.9912, 0.5116, 0.6076], ["O", 0.9026, 0.919, 0.9581], ["Al", 0.6237, 0.2897, 0.3457], ["Hf", 0.7175, 0.8954, 0.9126], ["O", 0.6747, 0.6577, 0.5599], ["O", 0.3297, 0.2591, 0.4191], ["O", 0.0139, 0.8615, 0.3012], ["O", 0.6118, 0.1401, 0.6635], ["O", 0.148, 0.6452, 0.6346], ["O", 0.7392, 0.3263, 0.8231], ["O", 0.3798, 0.2987, 0.6485], ["O", 0.1401, 0.4412, 0.47], ["Hf", 0.9864, 0.9333, 0.1297], ["Al", 0.9576, 0.976, 0.8105], ["O", 0.3212, 0.9432, 0.2886], ["O", 0.3177, 0.019, 0.953], ["O", 0.9515, 0.8107, 0.5594], ["O", 0.152, 0.8728, 0.5001], ["O", 0.4726, 0.2064, 0.9122], ["Hf", 0.9788, 0.6762, 0.2806], ["O", 0.0782, 0.2105, 0.5226], ["Al", 0.4055, 0.6437, 0.9834], ["Hf", 0.7644, 0.0543, 0.5688], ["O", 0.5041, 0.154, 0.3308], ["O", 0.0186, 0.817, 0.7939], ["Hf", 0.8163, 0.2284, 0.9517], ["O", 0.3238, 0.2054, 0.1407], ["O", 0.6766, 0.4575, 0.3688], ["O", 0.5507, 0.9446, 0.8544], ["O", 0.6007, 0.8932, 0.3077], ["Hf", 0.3231, 0.2671, 0.8146], ["O", 0.4652, 0.9717, 0.4696], ["O", 0.1239, 0.06, 0.1317], ["Al", 0.1271, 0.2301, 0.1242], ["O", 0.1749, 0.3187, 0.9964], ["Hf", 0.2664, 0.6072, 0.4642], ["O", 0.6969, 0.0933, 0.9229], ["O", 0.7971, 0.6905, 0.3367], ["O", 0.62, 0.5813, 0.1583], ["O", 0.5547, 0.3095, 0.5049], ["O", 0.0411, 0.3871, 0.7211], ["Hf", 0.0136, 0.7142, 0.944], ["Al", 0.2153, 0.469, 0.9744], ["Hf", 0.8544, 0.155, 0.3092], ["Al", 0.2212, 0.0383, 0.6807], ["O", 0.8135, 0.4421, 0.5721], ["Al", 0.2514, 0.5816, 0.7549], ["O", 0.3181, 0.5455, 0.0639], ["O", 0.0522, 0.0142, 0.6819], ["O", 0.9194, 0.3237, 0.3363], ["O", 0.9411, 0.7458, 0.1188], ["O", 0.1488, 0.6293, 0.3268], ["Hf", 0.5442, 0.8003, 0.4838], ["Al", 0.4497, 0.4262, 0.5656], ["O", 0.9073, 0.0356, 0.4493], ["O", 0.8461, 0.0213, 0.1899], ["Hf", 0.6692, 0.7505, 0.2265], ["O", 0.3982, 0.0703, 0.7283], ["O", 0.9407, 0.5528, 0.4284]]}, "structure_after_r2scan": {"lattice_angstrom": [[11.055, -0.113, 0.084], [-0.113, 11.076, -0.324], [0.084, -0.324, 10.814]], "sites_fractional": [["O", 0.2418, 0.8788, 0.7239], ["Hf", 0.2642, 0.9226, 0.1067], ["O", 0.1201, 0.5875, 0.9043], ["O", 0.4844, 0.7924, 0.6632], ["O", 0.4111, 0.4978, 0.4064], ["Hf", 0.0153, 0.1938, 0.668], ["Hf", 0.5438, 0.6399, 0.7301], ["Hf", 0.6919, 0.3317, 0.6384], ["Hf", 0.435, 0.1493, 0.534], ["O", 0.9654, 0.511, 0.1898], ["Al", 0.0144, 0.9184, 0.4745], ["O", 0.5686, 0.47, 0.6635], ["O", 0.5545, 0.6689, 0.3315], ["O", 0.6987, 0.8873, 0.5479], ["O", 0.6842, 0.7565, 0.8028], ["O", 0.3556, 0.5506, 0.6218], ["Al", 0.3979, 0.2499, 0.2722], ["O", 0.8404, 0.6086, 0.9501], ["O", 0.513, 0.3531, 0.2393], ["O", 0.3801, 0.8034, 0.0135], ["Al", 0.5444, 0.5109, 0.2864], ["Al", 0.1036, 0.8064, 0.654], ["Al", 0.494, 0.9905, 0.2775], ["O", 0.3613, 0.6804, 0.8232], ["O", 0.1176, 0.818, 0.0665], ["O", 0.182, 0.1786, 0.7427], ["O", 0.2687, 0.0561, 0.5249], ["Al", 0.8768, 0.3551, 0.1777], ["O", 0.6658, 0.8241, 0.0556], ["O", 0.7801, 0.3715, 0.0488], ["Hf", 0.8026, 0.7651, 0.6556], ["Al", 0.7727, 0.5554, 0.4485], ["O", 0.8972, 0.6256, 0.7089], ["O", 0.97, 0.1308, 0.852], ["O", 0.7361, 0.1927, 0.48], ["Hf", 0.7017, 0.5074, 0.9709], ["O", 0.2831, 0.4483, 0.8238], ["Al", 0.5458, 0.1115, 0.8145], ["O", 0.8307, 0.2079, 0.7002], ["O", 0.1549, 0.3286, 0.2549], ["Al", 0.3026, 0.9097, 0.4446], ["O", 0.5427, 0.5875, 0.9097], ["O", 0.7577, 0.2539, 0.2509], ["O", 0.4831, 0.0181, 0.1199], ["Hf", 0.3858, 0.872, 0.8276], ["Al", 0.1701, 0.2912, 0.414], ["Al", 0.0594, 0.46, 0.3168], ["Al", 0.4105, 0.1189, 0.0356], ["O", 0.3615, 0.7575, 0.4499], ["O", 0.8205, 0.9468, 0.7429], ["O", 0.9703, 0.2556, 0.079], ["Hf", 0.9877, 0.5076, 0.6075], ["O", 0.8952, 0.9291, 0.9693], ["Al", 0.63, 0.2932, 0.3419], ["Hf", 0.7093, 0.9135, 0.9174], ["O", 0.6774, 0.6559, 0.5614], ["O", 0.3217, 0.2547, 0.4167], ["O", 0.014, 0.8682, 0.3153], ["O", 0.5992, 0.149, 0.6656], ["O", 0.1467, 0.6421, 0.6393], ["O", 0.7193, 0.3699, 0.827], ["O", 0.383, 0.3015, 0.6503], ["O", 0.141, 0.4422, 0.473], ["Hf", 0.9743, 0.9418, 0.1457], ["Al", 0.9669, 0.9715, 0.8186], ["O", 0.3285, 0.9351, 0.2823], ["O", 0.3089, 0.0132, 0.952], ["O", 0.9572, 0.8021, 0.5641], ["O", 0.1595, 0.854, 0.4986], ["O", 0.4629, 0.2126, 0.9181], ["Hf", 0.9717, 0.6836, 0.2862], ["O", 0.0552, 0.2044, 0.4805], ["Al", 0.4059, 0.6467, 0.9816], ["Hf", 0.7533, 0.0513, 0.5991], ["O", 0.5087, 0.1462, 0.3363], ["O", 0.0233, 0.8161, 0.8074], ["Hf", 0.8308, 0.2392, 0.913], ["O", 0.3164, 0.1928, 0.1448], ["O", 0.6749, 0.4588, 0.364], ["O", 0.5455, 0.9594, 0.8519], ["O", 0.6054, 0.882, 0.3028], ["Hf", 0.3142, 0.2713, 0.8193], ["O", 0.467, 0.9668, 0.4718], ["O", 0.1205, 0.058, 0.1288], ["Al", 0.1345, 0.2293, 0.1119], ["O", 0.1975, 0.3142, 0.9838], ["Hf", 0.2699, 0.6029, 0.4579], ["O", 0.6999, 0.1151, 0.9083], ["O", 0.7956, 0.6876, 0.3439], ["O", 0.6268, 0.5668, 0.1397], ["O", 0.5503, 0.3106, 0.4963], ["O", 0.0262, 0.3694, 0.706], ["Hf", 0.9925, 0.7084, 0.952], ["Al", 0.2101, 0.4739, 0.9738], ["Hf", 0.8816, 0.1791, 0.3669], ["Al", 0.2297, 0.0328, 0.6811], ["O", 0.813, 0.438, 0.5644], ["Al", 0.2505, 0.5813, 0.7493], ["O", 0.3187, 0.5499, 0.0627], ["O", 0.062, 0.9967, 0.6728], ["O", 0.9437, 0.3443, 0.3318], ["O", 0.8994, 0.757, 0.1339], ["O", 0.1438, 0.6106, 0.3209], ["Hf", 0.5487, 0.7982, 0.4735], ["Al", 0.4441, 0.4244, 0.5578], ["O", 0.9066, 0.0369, 0.4979], ["O", 0.8707, 0.0467, 0.241], ["Hf", 0.6833, 0.7376, 0.2087], ["O", 0.3899, 0.0764, 0.7274], ["O", 0.9423, 0.5656, 0.4353]]}, "run_times": ["r²SCAN and HSE06 on the channel in our DFT code, 2 runs (3 to 12 atoms): 17 to 235 s each on 16 vCPUs (AMD EPYC, Intel Xeon).", "melt, quench and vibrations of the glass with PET-MAD, 6 runs (110 atoms): 1,183 to 3,055 s each on 4 vCPUs (AMD EPYC, Intel Xeon).", "r²SCAN relaxation of the glass in our DFT code, 6 runs (110 atoms): 103 to 421 s each on 16 vCPUs (AMD EPYC, Intel Xeon).", "levels of the glass in our DFT code, once with HSE06 and twice with dielectric-dependent PBE0, 6 runs (110 atoms): 289 to 497 s each on 16 vCPUs (AMD EPYC).", "melt and quench of the film with PET-MAD, 16 runs (166 atoms): 999 to 2,696 s each on 4 vCPUs (AMD EPYC, Intel Xeon).", "relaxation of the sheet on the film with PET-MAD and D3, 16 runs (202 atoms): 389 to 1,817 s each on 4 vCPUs (AMD EPYC, Intel Xeon).", "r²SCAN+rVV10 relaxation of the stack in our DFT code, 16 runs (202 atoms): 135 to 577 s each on 16 vCPUs (AMD EPYC, Intel Xeon)."]}